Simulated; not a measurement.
{"formula": "FeCo14Ga", "space_group": "Cmmm", "property": "magnetocrystalline anisotropy and orbital moments", "method": {"name": "r²SCAN with spin–orbit coupling, in the projected form, by second variation, summed by tetrahedra, without the spins' canting", "program": "dft", "known_error": "On 20 ferromagnetic metals in our tests, given their measured structures and orders, it had the measured easy direction for 16 and the anisotropy constant within a factor of two for 10, but another order can reverse its sign. r²SCAN has no unique form for spins that can tilt. On 60 random magnets with small cells, in the DFT code but with smearing, older PAW data and coarser k-meshes, the spin–orbit part in its multicollinear form, which we trust less, differed from the projected form's by a median of 21%, and had the other sign for 6."}, "notes": ["The anisotropy field is 2K/M, the magnetic hardness is √(K/μ₀M²), and the bound on the energy product is for a coercivity as large as that field.", "The anisotropy is for 0 K, and includes the dipolar energy. We haven't tested the orbital moments against measurements.", "An element's sites are numbered as they come in the structure.", "The remaining notes are on the crystal's structure and ground state.", "r²SCAN puts the magnetic metals Cr, Fe and Co too low in energy beside many of their compounds, so one that has been made can seem unstable, most of all where that element is among its competing phases.", "r²SCAN can give a metal moments that are too large, or that the real one lacks, and can choose the wrong order."], "structure": {"cell": {"a": 5.627, "b": 7.964, "c": 7.972}, "sites": [["Fe", "2a", 0, 0, 0], ["Co", "2c", 0.5, 0, 0.5], ["Co", "2d", 0, 0, 0.5], ["Co", "4e", 0.25, 0.25, 0], ["Co", "4f", 0.25, 0.25, 0.5], ["Co", "8n", 0, 0.2515, 0.2518], ["Co", "8o", 0.2451, 0, 0.2533], ["Ga", "2b", 0.5, 0, 0]], "relaxed_in": "r²SCAN", "starting_structure": "a calculated one from the Alexandria database"}, "values": {"anisotropy_constant_MJ_per_m3": 0.087, "anisotropy_energy_meV_per_magnetic_atom": 0.0065, "easy_axis": "a", "hard_axis": "b", "direction_is_clear_of_the_k_point_error": true, "anisotropy_field_T": 0.12, "magnetic_hardness_parameter": 0.17, "bound_on_the_energy_product_kJ_per_m3": 164, "spin_magnetisation_T": 1.89, "orbital_moments_μB": {"spins along a": {"Fe": 0.054, "Co2": 0.076, "Co1": 0.074, "Co5": 0.073, "Co3": 0.064, "Co4": 0.071, "Co6": 0.067}, "spins along c": {"Fe": 0.049, "Co2": 0.077, "Co1": 0.071, "Co5": 0.072, "Co3": 0.058, "Co4": 0.07, "Co6": 0.071}}}, "ground_state": {"method": "r²SCAN", "program": "dft", "energy_above_hull_meV_per_atom": 14, "magnetic_order": "ferromagnetic"}, "notes_on_the_results": {"notes": ["Spin–orbit coupling is added to the collinear state by second variation. In r²SCAN the spin moments within atomic spheres are Fe 2.96, Co2 2.07, Co1 2.02, Co5 2.07, Co3 1.80, Co4 2.04, Co6 1.94, Ga −0.04 μB. The magnetic atoms are taken to be those of Fe, Co2, Co1, Co5, Co3, Co4 and Co6.", "The easiest direction is a. Spins along c cost 0.0065 meV per magnetic atom more, and along b, the hardest, 0.0133. The barrier between the first two is K = 0.087 MJ/m³, to within about 0.031 from the k-points and how they are summed.", "In meV per magnetic atom, the energy along c less that along a is made of +0.0079 from spin–orbit coupling in second variation with smearing, −0.0002 from removing the smearing and −0.0012 from the dipolar fields between the atoms (without a sample's shape). Half the change in each element's spin–orbit energy is Fe +0.0063, Co +0.0004, Ga +0.0008. That splits what two elements cause together equally between them, and would add up to the first part if second order were exact.", "Orbital moments are means over a site's atoms, projected on orthogonalised (Löwdin) atomic orbitals, in second variation, and positive where parallel to the atom's spin.", "The dipolar part is summed over the spin density of the run without spin–orbit coupling. It leaves out each atom's field on itself, taking an atom to be all the points that lie nearest to it. With touching spheres as the atoms, it would be −0.0011 meV per magnetic atom, in place of −0.0012.", "In its projected form, r²SCAN sees the spin density only along the direction that is being tested, so a tilt of the spins away from that direction has no exchange field. Symmetry lets the spins cant when they lie along some of these directions. The projected form leaves out the energy of that canting, which can exceed the whole anisotropy, and reverse its sign.", "The finest k-mesh has 2,048 points. The directions' energies are summed on it by tetrahedra, which have no smearing but converge more slowly with the k-mesh. The density, the spin and orbital moments and the elements' shares have a Gaussian smearing of 0.1 eV. The PAW data and the cutoff, of 561 eV, are the defaults of the DFT code.", "The remaining notes are on the crystal's structure and ground state.", "The crystal's relaxation began in space group Amm2 with 16 atoms in the primitive cell, and ended within 0.03 Å of the higher symmetry of space group Cmmm."]}, "run_times": {"this_property": ["r²SCAN single point (16 atoms, 256 k-points, spin-polarised): 51 s on 8 vCPUs (Intel Xeon).", "NumPy and SciPy, dipolar sum over the spin density: 8 s on 8 vCPUs (Intel Xeon).", "r²SCAN single point with force-theorem magnetic anisotropy, continued from the converged state (16 atoms, 256 k-points, 2,048-point k-mesh for the non-self-consistent bands, spin-polarised): 7.6 min on 8 vCPUs (Intel Xeon).", "Together these used 69 vCPU-minutes."]}}